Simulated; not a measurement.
{"formula": "Y2InGa2", "space_group": "P4/mbm", "property": "plasma frequency and Fermi velocity", "method": {"name": "r²SCAN", "program": "The DFT code and BoltzTraP2 26.3.1", "known_error": "In our tests on 28 metals, its plasma frequencies missed the measured ones by 13% in the median and were mostly too high, most of all in the magnets Fe and FeSn, at 1.7 and 2.6 times the measured."}, "notes": ["BoltzTraP2 interpolated the bands from 588 irreducible k-points. The sums over the Fermi surface are at 300 K, without spin–orbit coupling. The plasma frequency is Drude's, unscreened. All electrons are taken to have one mean free path λ, which isn't calculated. Correlations that make electrons heavier are left out."], "structure": {"cell": {"a": 7.213, "c": 4.398}, "sites": [["Y", "4g", 0.1735, 0.6735, 0], ["In", "2b", 0, 0, 0.5], ["Ga", "4h", 0.3762, 0.8762, 0.5]], "relaxed_in": "r²SCAN", "starting_structure": "a calculated one from the Open Quantum Materials Database"}, "values": {"plasma_frequency_eV": 3.42, "rms_fermi_velocity_1e5_m_per_s": 4.2, "resistivity_times_mean_free_path_1e-16_ohm_m2": 19.2, "lowest_plasma_frequency_eV": 3.37, "highest_plasma_frequency_eV": 3.44, "resistivity_times_mean_free_path_along_best_axis_1e-16_ohm_m2": 18.9, "resistivity_times_mean_free_path_along_worst_axis_1e-16_ohm_m2": 19.4}, "ground_state": {"method": "r²SCAN", "program": "dft", "energy_above_hull_meV_per_atom": 0, "magnetic_order": "none"}, "notes_on_the_results": {"notes": ["The plasma frequency is 3.44 eV in the ab plane and 3.37 along c, with a root mean square of 3.42. On their own k-mesh, these sums have 0.58 states per eV and atom at the Fermi level.", "The resistivity times λ is 19.4 × 10⁻¹⁶ Ω m² in the ab plane and 18.9 along c, with a harmonic mean of 19.2."]}, "run_times": {"this_property": ["r²SCAN single point with band energies (10 atoms, 192 k-points, bands at 48 k-points): 17 s on 4 vCPUs (AMD EPYC).", "r²SCAN single point with band energies, 6 runs (10 atoms, 192 k-points): from 14 s (bands at 100 k-points) to 24 s (bands at 320 k-points) on 16 vCPUs, summing to 1.9 min.", "BoltzTraP2, band interpolation and Boltzmann transport, 4 runs (10 atoms, 8 bands): from 3 s (48 irreducible k-points) to 6 s (588 irreducible k-points) on 4 vCPUs (AMD EPYC), summing to 17 s.", "Together these used 32 vCPU-minutes."]}}